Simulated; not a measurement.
{"material": "amorphous Zr₆₅Ga₂₄Ti₁₁ oxide", "family": "optical oxide films and glasses", "design": {"base": "Zr", "second": "Ga", "second_percent": 24, "third": "Ti", "third_percent": 11, "fourth": null, "fourth_percent": 0}, "nominal_atomic_percent": {"Ga": 8.33, "O": 65.28, "Ti": 3.82, "Zr": 22.57}, "method": "One cell of this glass, which learned potentials quenched from the melt and DFT then relaxed. One cell's values scatter about the glass's. Springs kept the hot anions from pairing. So fast a quench leaves more disorder than a real glass has, and the composition may really crystallise or unmix. VASP then calculated the cells in r²SCAN+rVV10 at one k-point, without spin. A cell counts as relaxed if no force is over 0.15 eV/Å. A learned potential proposes how the ions follow a strain or a field, and directions in which it slides are pinned. That can leave one cell's modulus a fifth too high. The moduli are Voigt's averages, an upper bound. Neighbours are counted within 1.32 times the cation's usual distance to its three nearest anions, and their means are over the cations. The mean bond length averages each kind of bond's median. The formation energy is from the elements' crystals and molecules, whose runs had their own cutoff and k-meshes, with no correction. The electrons' responses are plain r²SCAN's. The spectrum is of independent electrons on a finer mesh, with the empty bands raised by HSE06's shift. Tauc's line is fitted where α is 30,000 to 200,000 per cm, and no gap is given where it ends well below the cells' lowest transitions. The index is at 633 nm, from ε∞ in a finite field, with that spectrum's dispersion.", "check_against_measurements": {"summary": "Against measurements on dense films and bulk glasses of oxides and oxynitrides, this method's mean error, and its root-mean-square error in a change, were: density 1% low and 5% (45 cases); Young's modulus 18% low and 21% (29 cases); index 1% high and 3% (34 cases); dielectric constant κ 3% low and 37% (76 cases); Tauc gap 13% low and 23% (31 cases, and 1 with no value). Over amorphous materials of all sorts, they were 1% high and 2% for 50 bond lengths, and 1% high and 13% for 53 coordination numbers. No formation energy or thermal conductivity was compared.", "properties": {"density": {"bar": "met", "least_change_taken_as_resolved": "12%"}, "Young's modulus": {"bar": "missed, with an error in a change of 21% (23% among films), against a bar of 11% and 64% for predicting no change", "least_change_taken_as_resolved": "26%"}, "refractive index": {"bar": "missed, with an error in a change of 4.1% among films, against a bar of 3.5% and 19% for predicting no change", "least_change_taken_as_resolved": "7%"}, "dielectric constant κ": {"bar": "missed, with an error in a change of 37% (45% among films), against a bar of 15% and 90% for predicting no change", "least_change_taken_as_resolved": "57%"}, "Tauc gap": {"bar": "missed, with an error in a change of 23%, against a bar of 9% and 39% for predicting no change", "least_change_taken_as_resolved": "26%"}, "mean bond length": {"bar": "missed, with an error in a change of 2.7% among films, against a bar of 2% and 22% for predicting no change", "least_change_taken_as_resolved": "4%"}, "mean coordination number": {"bar": "missed, with an error in a change of 13% (15% among films), against a bar of 10% and 69% for predicting no change", "least_change_taken_as_resolved": "17%"}}}, "known_limit": "In the comparison with measurements, five of nine films with much La or Zr had a calculated κ of 1.6 to 1.8 times the measured one, though two of LaLuO₃ had a third too little. So a rise in κ that comes from adding either may not be real.", "atoms_in_the_cell": {"Ga": 8, "O": 66, "Ti": 4, "Zr": 23}, "density_g_per_cm3": 5.374, "youngs_modulus_gpa": 138.241, "mean_coordination": 6.086, "mean_bond_length_angstrom": 2.077, "formation_energy_ev_per_atom": -3.291, "bulk_modulus_gpa": 125.928, "shear_modulus_gpa": 52.482, "failures": [], "structure_from_the_learned_potential": {"cubic_cell_side_angstrom": 10.673, "positions_angstrom": {"Ga": [[9.76, 10.241, 2.837], [2.703, 6.869, 5.224], [10.455, 2.749, 3.314], [2.03, 2.219, 8.575], [0.582, 8.01, 7.514], [7.107, 4.495, 8.183], [4.37, 0.573, 4.356], [4.607, 4.453, 6.48]], "O": [[4.751, 8.772, 5.866], [6.258, 1.257, 2.103], [2.823, 10.505, 5.145], [0.374, 8.428, 9.333], [8.552, 3.748, 9.332], [4.295, 6.101, 5.692], [4.561, 8.067, 1.044], [4.987, 10.465, 10.525], [4.474, 3.005, 0.826], [4.237, 2.249, 3.682], [7.086, 8.472, 0.129], [7.105, 6.157, 1.054], [6.008, 0.507, 5.149], [0.964, 2.45, 4.828], [4.958, 0.002, 7.631], [4.213, 4.962, 8.204], [9.778, 10.623, 9.042], [9.188, 1.328, 3.551], [1.63, 5.219, 1.584], [7.236, 3.063, 4.275], [7.272, 1.508, 7.427], [9.346, 7.734, 7.404], [9.612, 6.227, 1.834], [2.38, 3.957, 9.683], [6.448, 8.327, 2.949], [1.499, 2.733, 2.479], [3.667, 7.457, 3.521], [9.207, 6.51, 9.765], [1.761, 5.365, 4.509], [7.304, 3.468, 1.385], [3.341, 3.305, 5.981], [1.06, 6.136, 8.001], [6.407, 4.363, 6.474], [8.271, 10.046, 5.484], [9.431, 6.554, 5.007], [1.89, 0.875, 7.26], [7.207, 7.804, 5.768], [10.169, 0.47, 1.223], [1.312, 1.556, 10.2], [1.32, 7.884, 4.583], [9.778, 3.087, 1.328], [0.212, 2.983, 8.248], [9.773, 4.367, 3.87], [7.672, 1.235, 10.102], [4.204, 10.119, 2.911], [2.233, 9.673, 1.011], [6.7, 6.115, 9.021], [3.894, 2.064, 8.926], [4.09, 4.726, 2.882], [6.011, 3.288, 9.175], [2.494, 7.852, 7.047], [4.494, 7.921, 9.103], [4.504, 5.609, 0.06], [2.382, 7.099, 10.481], [0.117, 9.377, 6.271], [10.668, 4.85, 10.429], [9.435, 8.496, 3.5], [2.529, 9.819, 9.078], [7.272, 9.472, 8.352], [8.753, 4.72, 6.999], [6.714, 5.741, 3.926], [1.318, 7.568, 2.139], [9.602, 1.497, 6.399], [0.768, 10.44, 3.648], [9.758, 8.589, 0.639], [7.949, 10.121, 1.95]], "Ti": [[3.645, 9.144, 10.399], [5.923, 6.93, 10.373], [4.296, 3.738, 9.874], [9.111, 8.351, 5.586]], "Zr": [[0.194, 6.356, 3.578], [1.15, 3.376, 0.626], [9.095, 1.717, 8.42], [6.477, 9.605, 6.556], [8.082, 4.847, 5.022], [0.375, 6.907, 0.286], [5.804, 1.21, 9.04], [7.829, 1.436, 5.285], [8.778, 8.574, 9.287], [8.603, 4.782, 0.535], [8.17, 7.841, 1.856], [10.196, 4.894, 8.367], [3.08, 6.474, 8.695], [0.666, 10.316, 10.45], [2.281, 9.173, 3.124], [3.332, 6.296, 1.724], [8.216, 1.524, 1.336], [5.581, 3.263, 2.498], [5.857, 9.914, 1.702], [0.708, 0.626, 5.64], [2.641, 3.526, 4.14], [5.611, 7.29, 4.511], [3.253, 9.843, 7.113]]}}, "structure_relaxed_by_dft": {"cubic_cell_side_angstrom": 10.644, "positions_angstrom": {"Ga": [[9.723, 10.202, 2.803], [2.693, 6.863, 5.233], [10.427, 2.742, 3.283], [2.039, 2.252, 8.495], [0.584, 7.984, 7.493], [7.085, 4.472, 8.147], [4.354, 0.584, 4.343], [4.576, 4.393, 6.469]], "O": [[4.73, 8.742, 5.839], [6.247, 1.267, 2.127], [2.804, 10.468, 5.115], [0.368, 8.388, 9.315], [8.548, 3.724, 9.297], [4.289, 6.044, 5.657], [4.558, 8.049, 1.036], [4.964, 10.439, 10.496], [4.477, 3.015, 0.852], [4.248, 2.294, 3.742], [7.066, 8.451, 0.128], [7.08, 6.141, 1.042], [5.993, 0.498, 5.133], [0.946, 2.454, 4.825], [4.938, 0.008, 7.586], [4.26, 4.949, 8.192], [9.745, 10.579, 9.005], [9.156, 1.315, 3.542], [1.6, 5.208, 1.621], [7.226, 3.062, 4.224], [7.254, 1.487, 7.397], [9.308, 7.699, 7.399], [9.577, 6.198, 1.837], [2.399, 3.995, 9.657], [6.416, 8.311, 2.951], [1.537, 2.712, 2.481], [3.655, 7.45, 3.517], [9.189, 6.474, 9.74], [1.745, 5.354, 4.54], [7.288, 3.465, 1.366], [3.23, 3.277, 6.054], [1.083, 6.11, 7.961], [6.384, 4.302, 6.426], [8.242, 10.011, 5.447], [9.414, 6.533, 5.017], [1.879, 0.852, 7.226], [7.186, 7.763, 5.771], [10.141, 0.491, 1.2], [1.302, 1.572, 10.134], [1.307, 7.881, 4.576], [9.773, 3.094, 1.348], [0.229, 2.995, 8.183], [9.765, 4.367, 3.867], [7.668, 1.231, 10.078], [4.18, 10.112, 2.886], [2.216, 9.656, 1.008], [6.689, 6.105, 8.981], [3.889, 2.063, 8.91], [4.082, 4.739, 2.889], [6.017, 3.255, 9.156], [2.503, 7.822, 7.031], [4.475, 7.901, 9.072], [4.483, 5.608, 0.052], [2.38, 7.077, 10.46], [0.094, 9.351, 6.259], [0.018, 4.827, 10.388], [9.41, 8.452, 3.497], [2.509, 9.784, 9.052], [7.234, 9.48, 8.351], [8.72, 4.699, 6.973], [6.721, 5.73, 3.868], [1.315, 7.556, 2.133], [9.572, 1.487, 6.373], [0.752, 10.423, 3.627], [9.721, 8.57, 0.643], [7.925, 10.085, 1.957]], "Ti": [[3.623, 9.115, 10.373], [5.905, 6.911, 10.34], [4.315, 3.725, 9.868], [9.083, 8.327, 5.571]], "Zr": [[0.194, 6.34, 3.572], [1.178, 3.359, 0.626], [9.08, 1.713, 8.385], [6.461, 9.579, 6.541], [8.069, 4.841, 4.997], [0.376, 6.883, 0.299], [5.803, 1.179, 9.016], [7.798, 1.438, 5.259], [8.738, 8.543, 9.267], [8.589, 4.773, 0.522], [8.131, 7.807, 1.866], [10.176, 4.897, 8.323], [3.079, 6.421, 8.686], [0.668, 10.297, 10.399], [2.266, 9.17, 3.121], [3.314, 6.289, 1.734], [8.193, 1.53, 1.336], [5.6, 3.295, 2.538], [5.844, 9.9, 1.697], [0.686, 0.625, 5.612], [2.616, 3.524, 4.163], [5.591, 7.26, 4.502], [3.242, 9.809, 7.085]]}}, "run_times": ["melt and quench on the learned potential PET-MAD-S 1.6 (with VASP's single points, to correct its pressure), 6 runs (98 to 103 atoms): 3,472 to 12,508 s each on 4 vCPUs (AMD EPYC, Intel Xeon).", "r²SCAN+rVV10 relaxation in VASP, 6 runs (98 to 103 atoms): 941 to 1,534 s each on 16 vCPUs (AMD EPYC, Intel Xeon).", "r²SCAN response to a field in VASP, 4 runs (98 to 101 atoms): 1,983 to 2,187 s each on 16 vCPUs (AMD EPYC).", "r²SCAN+rVV10 force constants in VASP, 4 runs (98 to 101 atoms): 1,015 to 1,470 s each on 16 vCPUs (AMD EPYC).", "r²SCAN+rVV10 elastic constants in VASP, 6 runs (98 to 103 atoms): 1,920 to 5,744 s each on 16 vCPUs (AMD EPYC).", "HSE06 levels in VASP, 4 runs (98 to 101 atoms): 255 to 826 s each on 16 vCPUs (AMD EPYC).", "r²SCAN optical spectrum in VASP, 4 runs (98 to 101 atoms): 966 to 1,936 s each on 16 vCPUs (AMD EPYC, Intel Xeon)."]}